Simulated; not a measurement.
{"property": "core-level binding energies and their shifts (XPS)", "surface": "hydroxylated hexagonal La₂O₃(0001), with 10.0 OH per nm²", "species": "What this step leaves on the surface.", "step": "First ligand exchange, on hydroxylated hexagonal La₂O₃(0001), with 10.0 OH per nm²: Si₂Cl₆ binds at O–H and loses Cl as HCl", "equation": "O–H* + Si₂Cl₆ → O–Si(SiCl₃)Cl₂* + HCl", "notation": "A star marks what is bound to the surface. SiCl₃ is trichlorosilyl.", "molecules": ["Si₂Cl₆, hexachlorodisilane (HCDS)", "HCl, hydrogen chloride"], "structure_from": "r²SCAN+rVV10 in our DFT code relaxed it, after a search with a learned potential. In that functional the step's energy is -2.13 eV, where a negative one is downhill. That doesn't show that the step occurs, and the product may have lower forms.", "series": ["Core levels after a step on several surfaces: Si₂Cl₆ binds at X–H and loses Cl as HCl, changing the surface"], "slab": "The slab was cut from the bulk crystal, with 2 layers of five planes, of which the lowest is held. Water was split on it, at places that were sought with the learned potential PET-MAD and ranked in r²SCAN+rVV10. Its top layer is an oxyhydroxide, with one OH in twelve buried. Its back is bare and relaxed. Here its cell has 60 O, 36 La, 11 H, 2 Si and 5 Cl in all, on 1.20 nm², which makes 0.83 of the added species per nm². The ending has many forms. This is the lowest that a search found in this cell, and an adsorbate may bring about a lower one. The clean face is metastable, as a rearranged form of a slab of 108 atoms lies about 0.2 eV lower in r²SCAN+rVV10.", "definition": "A binding energy is the energy that takes one electron out of that atom's core shell, with the other electrons relaxed and the nuclei held, as in the main line of an X-ray photoelectron spectrum (XPS). It counts from the clean face's vacuum level, with the substrate's own lines held where they are on the clean face, as spectra are aligned in practice. A measured spectrum counts from the sample's Fermi level, and so lies several eV lower, so it's the distances between the lines here, the substrate's included, that compare with one. A shift is this line less the other, so that a positive one is a higher binding energy. Its initial-state part is the change in the depth of the shell's Kohn–Sham level without a hole, and its final-state part is the rest, which is negative where the hole is better screened. Satellites, multiplets and vibrations are left out.", "method": "Plane-wave PAW DFT in VASP 6.6.1, in r²SCAN, HSE06 and PBEsol, all on that one structure, with a cutoff of 450 eV, real-space projectors, Gaussian smearing of 0.05 eV, the Γ point, and the Coulomb kernel cut off across the vacuum. The PAW files are O, La, H, Si_GW and Cl_GW. Each energy is the difference of two self-consistent total energies, with and without the hole (ΔSCF). The hole is spherical and has no spin, and the rest of the core is frozen. The runs have no spin. The electron leaves the slab. Our own classical correction turns the thin slab, with a hole in every cell, into a thick solid with one hole. It treats the hole as a charge in a layered dielectric (after Komsa and Pasquarello, Phys. Rev. Lett. 110, 095505, 2013), whose permittivity is the slab's own answer to a field in r²SCAN. With a hole the bands' fillings are held, with few or no empty bands, so VASP's warnings of too few bands and of their order are expected. The energy is minimised until a step gains under 3 meV, or for at most 16 steps (twice, if those still gain over 30), in PBEsol from the ground state's orbitals, and then in each other functional from the last one's. That aims at the state which grows out of the ground state, though where the hole pulls an empty level down, electrons can drift into it. Charges are Bader's, from critic2, and count the hole's own. They're only a rough guide to a shift, since a hole makes its atom's basin swell, and the border between two atoms of one element moves easily. So a species' gain of Bader electrons overstates what the hole draws from the slab, most of all where its atom is bonded to the surface. A bond here is a distance within about 0.4 Å of the sum of two covalent radii. For H that is 0.3 Å, so a line's fragment may be named without an H that bridges to the surface.", "scale": "The calculation gives only differences, so each functional is made to match one measured line of each element, which no shift depends on: Si 2p3/2 at 107.1 eV in SiH4 gas (our estimate from the 107.3 eV that Ozaki et al., 2016 give for Si 2p, which we take for the doublet's centre); Cl 2p3/2 at 207.39 eV in HCl gas (as given by Beach, 1985); O 1s at 539.9 eV in H2O gas (as given by Ozaki et al., 2016).", "known_errors": "Our lab check was on OH, water and small molecules on oxides, half of them on TiO₂. r²SCAN missed 14 measured shifts between two lines of one element in one sample by 0.30 eV on average, or 11% of their mean size (HSE06 by 0.31 eV and PBEsol by 0.29 eV), and by 1.1 at most, and had the right sign in 14 of the 14 of 0.2 eV or more. It missed 4 distances between lines of unlike elements by 0.34 eV on average, or 0.16% (HSE06 by 0.26 eV and PBEsol by 0.53 eV), and by 0.5 at most. That met our own marks. It had no case like this one, with such a species on this sort of substrate, so these values' errors may be larger. On the molecules by which we chose the PAW files, r²SCAN's shifts differed on average from those of all-electron PySCF, whose whole core relaxes, by 0.18 eV for Si (7%; 6 molecules; 0.11 eV in the final-state part alone), 0.09 eV for Cl (3%; 7 molecules; 0.03 eV in the final-state part alone) and 0.03 eV for O (2%; 8 molecules; 0.05 eV in the final-state part alone). In tests on a few insulators and semiconductors, a line moved by 0.03 eV on average and 0.16 at most with the holes twice as far apart, at the same coverage (21 holes, in PBEsol); by 0.03 eV on average and 0.10 at most with a thicker slab (9 holes, in PBEsol); by 0.01 eV on average and 0.08 at most with a finer k-mesh (15 holes, in PBEsol); by 0.03 eV on average and 0.13 at most with a cutoff of 600 eV and exact projectors (9 holes, in r²SCAN). Between our thin slabs of one compound, the distance of the substrate's own lines from each other varies by up to about 0.4 eV (0.7 in SrTiO₃). No shift of a surface species from a free molecule was checked against measurements, and such a one also has the error of the face's vacuum level. The lines are for this coverage, and include the field of the species in the other cells. In three PBEsol tests outside metals, a quarter of the coverage moved a line by 0.14 to 0.37 eV, or 14 to 27% of the species' change to the vacuum level. A line also depends on its structure: bonds 0.02 Å shorter moved one molecule's Hf 4f by 0.22 eV.", "not_calculated": "La's line, which charge transfer splits in two.", "substrate": {"about": "Its own lines are of a hole on one atom near the clean slab's middle, which is only 6 Å under its outermost atoms, moved by their initial-state shifts to the mean of that element's atoms there.", "doubt": "The energy of the hole in O was slow to settle, so such a line, and the shifts from it, are less sure.", "binding_energy_eV": {"O 1s": {"r²SCAN": 532.08, "HSE06": 532.0, "PBEsol": 532.34}}, "standard_deviation_of_those_atoms'_levels_in_r²SCAN_eV": {"O": 0.11}, "electronic_permittivity_in_the_slab's_middle_in_r²SCAN": 4.2, "change_of_the_vacuum_level_from_the_clean_face's_in_r²SCAN_eV": 2.11}, "lines": [{"line": "Si 2p3/2", "atom": "Si1", "which_is": "Si in Cl5Si2, bonded to 2 Cl and Si, and to O of the surface", "atoms_like_it_with_itself": 1, "bond_lengths_ang": {"Cl": [2.09, 2.1], "Si": [2.35], "surface O": [1.59]}, "height_over_the_clean_face's_outermost_heavy_atom_ang": 1.4, "doubt": "Its energy was slow to settle, as La₂O₃'s is without a hole too, and so is a little less sure.", "binding_energy_eV": {"r²SCAN": 105.44, "HSE06": 105.56, "PBEsol": 105.34}, "shifts": [{"from": "free Si2Cl6's Si bonded to 3 Cl and Si", "eV": {"r²SCAN": -3.74, "HSE06": -3.73, "PBEsol": -3.71}, "initial-state_part_in_r²SCAN_eV": -2.79, "final-state_part_in_r²SCAN_eV": -0.95}], "in_r²SCAN": {"bader_charge_without_and_with_the_hole_e": [2.09, 1.62], "species'_gain_of_bader_electrons_with_the_hole": 0.32, "correction_for_the_hole's_images_already_included_eV": 3.34}}, {"line": "Cl 2p3/2", "atom": "Cl2", "which_is": "Cl in Cl5Si2, bonded to Si", "atoms_like_it_with_itself": 1, "bond_lengths_ang": {"Si": [2.17]}, "height_over_the_clean_face's_outermost_heavy_atom_ang": 4.0, "doubt": "Its energy was slow to settle, as La₂O₃'s is without a hole too, and so is a little less sure.", "binding_energy_eV": {"r²SCAN": 201.88, "HSE06": 201.87, "PBEsol": 201.93}, "shifts": [{"from": "free Si2Cl6's Cl bonded to Si", "eV": {"r²SCAN": -4.58, "HSE06": -4.59, "PBEsol": -4.5}, "initial-state_part_in_r²SCAN_eV": -3.47, "final-state_part_in_r²SCAN_eV": -1.11}], "in_r²SCAN": {"bader_charge_without_and_with_the_hole_e": [-0.74, 0.01], "species'_gain_of_bader_electrons_with_the_hole": 0.15, "correction_for_the_hole's_images_already_included_eV": 3.6}}, {"line": "Cl 2p3/2", "atom": "Cl3", "which_is": "Cl in Cl5Si2, bonded to Si", "atoms_like_it_with_itself": 4, "bond_lengths_ang": {"Si": [2.14]}, "hydrogen_bonds": ["accepted from O, 2.33 Å from the H"], "height_over_the_clean_face's_outermost_heavy_atom_ang": 2.2, "doubt": "Its energy was slow to settle, as La₂O₃'s is without a hole too, and so is a little less sure.", "binding_energy_eV": {"r²SCAN": 203.1, "HSE06": 203.11, "PBEsol": 203.09}, "shifts": [{"from": "free Si2Cl6's Cl bonded to Si", "eV": {"r²SCAN": -3.35, "HSE06": -3.36, "PBEsol": -3.34}, "initial-state_part_in_r²SCAN_eV": -2.3, "final-state_part_in_r²SCAN_eV": -1.05}], "in_r²SCAN": {"bader_charge_without_and_with_the_hole_e": [-0.76, 0.0], "species'_gain_of_bader_electrons_with_the_hole": 0.13, "range_of_the_like_atoms'_initial-state_shifts_from_this_one_eV": [-0.01, 0.36], "correction_for_the_hole's_images_already_included_eV": 3.43}}, {"line": "Si 2p3/2", "atom": "Si4", "which_is": "Si in Cl5Si2, bonded to 3 Cl and Si, and to O of the surface", "atoms_like_it_with_itself": 1, "bond_lengths_ang": {"Cl": [2.14, 2.14, 2.17], "Si": [2.35], "surface O": [1.78]}, "height_over_the_clean_face's_outermost_heavy_atom_ang": 1.9, "doubt": "Its energy was slow to settle, as La₂O₃'s is without a hole too, and so is a little less sure.", "binding_energy_eV": {"r²SCAN": 106.1, "HSE06": 106.23, "PBEsol": 105.94}, "shifts": [{"from": "free Si2Cl6's Si bonded to 3 Cl and Si", "eV": {"r²SCAN": -3.09, "HSE06": -3.07, "PBEsol": -3.11}, "initial-state_part_in_r²SCAN_eV": -2.03, "final-state_part_in_r²SCAN_eV": -1.06}], "in_r²SCAN": {"bader_charge_without_and_with_the_hole_e": [2.4, 1.43], "species'_gain_of_bader_electrons_with_the_hole": 0.27, "correction_for_the_hole's_images_already_included_eV": 3.42}}, {"line": "O 1s", "atom": "O5", "which_is": "surface O bonded to H and 2 La, and to Si of the species", "atoms_like_it_with_itself": 1, "bond_lengths_ang": {"H": [0.99], "La": [2.7, 2.72], "species Si": [1.78]}, "hydrogen_bonds": ["donated to O, 1.79 Å from the H"], "height_over_the_clean_face's_outermost_heavy_atom_ang": 0.2, "doubt": "Its energy was slow to settle, as La₂O₃'s is without a hole too, and so is a little less sure.", "binding_energy_eV": {"r²SCAN": 535.33, "HSE06": 535.32, "PBEsol": 535.31}, "shifts": [{"from": "the substrate's own line", "eV": {"r²SCAN": 3.25, "HSE06": 3.32, "PBEsol": 2.97}, "initial-state_part_in_r²SCAN_eV": 2.02, "final-state_part_in_r²SCAN_eV": 1.23}], "in_r²SCAN": {"bader_charge_without_and_with_the_hole_e": [-1.48, -0.94], "correction_for_the_hole's_images_already_included_eV": 3.23}}, {"line": "O 1s", "atom": "O6", "which_is": "surface O bonded to 3 La, and to Si of the species", "atoms_like_it_with_itself": 1, "bond_lengths_ang": {"La": [2.52, 2.53, 3.04], "species Si": [1.59]}, "height_over_the_clean_face's_outermost_heavy_atom_ang": -0.2, "doubt": "Its energy was slow to settle, as La₂O₃'s is without a hole too, and so is a little less sure.", "binding_energy_eV": {"r²SCAN": 533.97, "HSE06": 533.94, "PBEsol": 534.06}, "shifts": [{"from": "the substrate's own line", "eV": {"r²SCAN": 1.89, "HSE06": 1.94, "PBEsol": 1.72}, "initial-state_part_in_r²SCAN_eV": 1.05, "final-state_part_in_r²SCAN_eV": 0.84}], "in_r²SCAN": {"bader_charge_without_and_with_the_hole_e": [-1.54, -0.9], "correction_for_the_hole's_images_already_included_eV": 3.2}}], "agreement_of_the_functionals": {"shifts_whose_sign_they_agree_on": 6, "shifts_whose_sign_they_disagree_on": 0, "their_mean_span": "0.13 eV, or 4% of the shifts' mean size"}, "clean_face's_top_atoms'_binding_energies_in_r²SCAN_eV": ["O bonded to H and 2 La, 0.0 Å deep: 534.17", "O bonded to H and 3 La, 0.3 Å deep: 534.66", "O bonded to 4 La, 2.4 Å deep: 532.16", "O bonded to 6 La, 3.3 Å deep: 531.82", "O bonded to 5 La, 3.2 Å deep: 531.90"], "structure": {"about": "In Å, with z along the outward normal. The atoms with lines are numbered, and the rest of the species and the slab's nearest atoms follow.", "cell_ang": [[11.786, 0.0, 0.0], [-5.893, 10.207, 0.0], [0.0, 0.0, 26.0]], "atoms": ["Si1 0.00 0.00 0.00", "Cl2 -1.73 -0.16 2.69", "Cl3 -3.46 1.66 0.87", "Si4 -2.27 -0.10 0.59", "O5 -2.63 -0.06 -1.16", "O6 0.26 0.06 -1.57", "Cl -3.39 -1.92 0.77", "Cl 1.06 -1.63 0.77", "Cl 0.92 1.68 0.85", "H -3.60 0.04 -1.28", "H -3.13 2.40 -1.32", "H 0.23 2.69 -1.28", "La -1.33 1.07 -3.24", "La 0.83 -1.97 -2.97", "H -5.13 -3.19 -0.75", "H 2.58 -3.24 -0.76", "O -5.20 -0.47 -1.90", "La -3.27 -2.01 -2.95", "H -1.32 -2.97 -0.68", "H 2.86 -0.67 -1.16", "O 0.15 2.79 -2.23", "O -3.05 2.51 -2.28", "H -5.42 -0.81 -1.03", "O 3.09 -0.48 -2.08", "H -5.15 3.53 -0.66", "H 2.43 3.82 -0.63", "La 2.39 1.70 -3.00", "O 0.93 0.53 -4.50", "O -1.26 -1.28 -3.87", "O -1.26 -3.05 -1.64", "O -5.25 -3.29 -1.70", "O 2.64 -3.35 -1.71", "O -3.53 0.40 -4.48"]}, "run_times": ["the ground state of a slab in VASP, in PBEsol and then r²SCAN and then HSE06, with its answer to a field (114 atoms): 6,115 s on 16 vCPUs (AMD EPYC).", "a core hole of a slab in VASP, in PBEsol and then r²SCAN and then HSE06, 6 runs (114 atoms): 1,878 to 3,865 s each on 16 vCPUs (AMD EPYC, Intel Xeon)."]}